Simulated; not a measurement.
{"formula": "Bi2Ti3(PO4)6", "space_group": "R3", "property": "band gap under pressure", "method": {"name": "r²SCAN, from cells of slightly less and more volume with the shape and atoms relaxed, at 0 K", "program": "dft", "known_error": "In our tests of r²SCAN on nine mostly stiff crystals without moments, the gap's dE/d ln V was on average 1.0 eV from the measured one and its dE/dP 7 meV per GPa, though a soft crystal's error per GPa can be many times that."}, "notes": ["The slopes leave out spin–orbit coupling, which can change them."], "caution": "The crystal's structure or ground state is in some doubt; see the notes after the results.", "values": {"gap_slope_with_pressure_meV_per_GPa": 46.2, "gap_slope_with_log_volume_eV": -2.74, "least_direct_gap_slope_with_log_volume_eV": -2.99, "hydrostatic_bulk_modulus_GPa": 59.3}, "structure": {"cell": {"a": 8.386, "c": 22.653}, "sites": [["Bi", "3a", 0, 0, 0.0019], ["Bi", "3a", 0, 0, 0.4711], ["Ti", "3a", 0, 0, 0.1577], ["Ti", "3a", 0, 0, 0.64], ["Ti", "3a", 0, 0, 0.8406], ["P", "9b", 0.0187, 0.7263, 0.7445], ["P", "9b", 0.0208, 0.3347, 0.915], ["O", "9b", -0.0136, 0.179, 0.2004], ["O", "9b", 0.0456, 0.8261, 0.6858], ["O", "9b", 0.0865, 0.8489, 0.4181], ["O", "9b", 0.078, 0.8665, 0.7938], ["O", "9b", 0.1131, 0.3261, 0.9708], ["O", "9b", 0.1925, 0.4471, 0.5541], ["O", "9b", 0.1851, 0.4599, 0.2556], ["O", "9b", 0.1628, 0.1843, 0.0836]], "relaxed_in": "r²SCAN", "starting_structure": "a calculated one from the Materials Project"}, "ground_state": {"method": "r²SCAN", "program": "dft", "energy_above_hull_meV_per_atom": 66, "band_gap_eV": 2.99, "band_gap_with_spin_orbit_eV": 2.94, "magnetic_order": "none"}, "notes_on_the_results": {"notes": ["With 2% less and more volume (steps of 0.02 in ln V), and the shape and atoms relaxed, the pressure changes by +1.24 and −1.13 GPa, which is a bulk modulus of 59.3 GPa. Each 1% of volume changes a by 0.40% and c by 0.20%.", "The r²SCAN gap changes by +58 meV when squeezed and by −52 meV when stretched, so dE/d ln V is −2.74 eV and dE/dP is 46.2 meV per GPa.", "The least direct gap changes by +62 meV when squeezed and by −58 meV when stretched, so its dE/d ln V is −2.99 eV and its dE/dP is 50.4 meV per GPa.", "The remaining notes are on the crystal's structure and ground state.", "The crystal's relaxation moved far from the starting structure.", "Without spin–orbit coupling, a wide gap in r²SCAN of an oxide of Bi is typically within about 10% of the measured edge of absorption."]}, "run_times": {"this_property": ["r²SCAN relaxation in a fixed cell, 7 runs (35 atoms, 98 k-points): from 26 s (6 steps) to 2.5 min (5 steps) on 16 vCPUs, summing to 9.5 min.", "r²SCAN single point with band energies, 3 runs (35 atoms, 25 k-points, bands at 31 k-points): 24 to 45 s each on 16 vCPUs (Intel Xeon), summing to 1.7 min.", "Together these used 3.0 vCPU-hours."]}}